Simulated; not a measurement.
{"formula": "Cr2As", "space_group": "P4/nmm", "property": "surface energy and work function", "of": {"face": "(1 1 0)", "terminations": ["Cr, with CrAs at 1.34 Å beneath it as cut", "CrAs, with Cr at 1.34 Å beneath it as cut"]}, "method": {"name": "r²SCAN on a slab", "program": "dft", "known_error": "In our r²SCAN tests on four faces of Fe and Ni, work functions were 0.25 to 1.0 eV too low, and Fe's mean surface energy matched measurement; other magnets' are untested."}, "notes": ["The slab was started in the crystal's magnetic order, and no other was tried at the face.", "The surface stress is rough: in our test on one face of a metal, it went from 0.8 to 1.9 N/m with the mesh and the thickness.", "The moments are sizes, for each element's outermost atoms, however deep those lie. Each is within a sphere whose radius is about 0.4 of its atom's shortest bond, so a change in that bond at the face changes the value by that alone.", "The cut breaks 23.0 Cr–As (2.60 to 2.71 Å) and 17.2 Cr–Cr (2.68 to 2.95 Å) bonds per nm², for the two new faces together.", "The slab's two sides differ, so its energy and stress are their means, and any pair of numbers is in the order of the terminations.", "The slab is bare and stoichiometric. A learned potential (PET-OMat) chose its cut and starting positions, from which r²SCAN relaxed it, with its middle held. A reconstruction may have been missed, and no other thickness was tried.", "The remaining notes are on the crystal's structure and ground state.", "r²SCAN puts the magnetic metals Cr, Fe and Co too low in energy beside many of their compounds, so one that has been made can seem unstable, most of all where that element is among its competing phases.", "A non-collinear magnetic order, of which none was calculated, may be lower.", "r²SCAN can give a metal moments that are too large, or that the real one lacks, and can choose the wrong order.", "r²SCAN's large moments on Cr made several metals' volumes over 5% too large in our tests."], "caution": "The crystal's structure or ground state is in some doubt; see the notes after the results.", "values": {"mean_surface_energy_J_per_m2": 1.1, "work_function_eV": [3.83, 4.39], "mean_tensile_surface_stress_averaged_over_directions_N_per_m": 0.9, "outer_atoms_move_out_from_slab_middle_A": [{"Cr": -0.16}, {"Cr": -0.17, "As": -0.04}], "moment_within_spheres_of_topmost_atoms_μB": [{"Cr": 3.4}, {"Cr": 3.49}], "their_moment_within_spheres_in_the_crystal_μB": [{"Cr": 3.09}, {"Cr": 3.34}]}, "structure": {"origin_choice": 2, "cell": {"a": 3.795, "c": 6.491}, "sites": [["Cr", "2a", 0.75, 0.25, 0], ["Cr", "2c", 0.25, 0.25, 0.3376], ["As", "2c", 0.25, 0.25, 0.7251]], "relaxed_in": "r²SCAN", "starting_structure": "a measured one from the Crystallography Open Database", "slab": {"atoms": 24, "thickness_A": 10.7, "surface_cell": {"a": 5.37, "b": 6.49, "gamma": 90.0}}}, "ground_state": {"method": "r²SCAN", "program": "dft", "energy_above_hull_meV_per_atom": 74, "magnetic_order": "antiferromagnetic"}, "notes_on_the_results": {"notes": ["Another cut of this face gives 1.11 J/m².", "The remaining notes are on the crystal's structure and ground state.", "Its volume ends 14% larger than in the measured structure from which it began, which is beyond the usual error.", "In its magnetic order, a distortion strains the crystal by up to 1.8% and shifts atoms by up to 0.03 Å, which is averaged out in the structure that is given."]}, "run_times": {"this_property": ["The learned potential PET-OMat, first guess at the structure, which DFT may not use (6 atoms): 9 s on 4 vCPUs (AMD EPYC).", "The learned potential PET-OMat, screening and relaxations of candidate slabs, 3 runs (at most 96 atoms): from 37 s (1 face) to 3.1 min (12 faces) on 16 vCPUs (AMD EPYC), summing to 4.9 min.", "r²SCAN relaxation in a fixed cell, 4 runs (spin-polarised, cell with vacuum): from 30 s (12 atoms, 100 k-points, 6 steps) to 4.4 min (48 atoms, 24 k-points, 7 steps) on 16 vCPUs (AMD EPYC), summing to 8.6 min.", "r²SCAN single point, 8 runs (spin-polarised): from 22 s (6 atoms, 2,295 k-points) to 4.5 min (48 atoms, 54 k-points, cell with vacuum) on 16 vCPUs (AMD EPYC), summing to 11 min.", "Together these used 6.5 vCPU-hours.", "These runs were for 4 cuts of its faces together."]}}